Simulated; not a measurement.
{"subject": "Segregation of S in place of Al to the coincidence interface of IrAl(110) with Ta-terminated WC-type TaN(0001)", "series": ["Guests in place of Al at the coincidence interface of IrAl(110) with Ta-terminated WC-type TaN(0001), in which the guest changes", "S in place of Al at the interfaces of IrAl (CsCl type), in which the other material or the faces that meet changes"], "method": "Plane-wave PAW r²SCAN, at a cutoff of 570 eV, with no spin–orbit coupling, zero-point energy or entropy. The periodic cell has 220 sites and one guest for every 1.14 nm² of the interface, 9.9 Å from its images. Its size is fixed, and its second interface, whose atoms are held, is 13.0 Å away across the IrAl. The learned potential PET-MAD proposed forms at the interface from 80 starts. r²SCAN relaxed 10 of those forms, mostly the likeliest to be lowest. The perfect crystal, in a cell of 128 sites, was searched likewise. Throughout, the perfect crystal included, the guest replaces one Al atom. It may prefer another sort of site, which isn't compared here. A guest beside a vacancy wasn't tried, and a large one may lie lower there. Nor was it tried on the sites of the TaN or inside that, where it may lie lower. Relaxations ran to 0.015 eV/Å, looser than the program's default, on 4 k-points with a Gaussian smearing of 0.25 eV. Each energy is a single point on 21 k-points, at a smearing of 0.15 eV, with a search for lower electronic states, extrapolated to no smearing. In those the program solves a few k-points and interpolates to the rest, which isn't its default, and the search's trials take a coarser mesh. The other cells' meshes are about as dense. The other methods are such single points on r²SCAN's lowest structures, scaled to their own volume of IrAl: PBEsol (480 eV, lengths × 0.9984) and RPBE (480 eV, lengths × 1.0128). Neighbours are an element's atoms up to 1.25 times as far as its nearest. A Bader charge is left out where the program warned that the basins are ill-defined. A segregation energy is a form's energy less that of the guest's lowest form in the perfect crystal, so a negative one means that the interface binds it. The perfect crystal's lowest form was also relaxed in r²SCAN in a cell of 432 sites. That changes its lowest energy by -0.26 eV in r²SCAN, and the segregation energies count from there. PBEsol and RPBE take r²SCAN's change. Whether the guest would dissolve or precipitate isn't tested.", "known_errors": "In our tests on 6 cases at interfaces, twice the area moved the lowest segregation energy by 0.04 eV on average (8% of the mean size, and at most 0.11 eV), and the change in the work of separation by 0.07 eV on average (8% of the mean size, and at most 0.18 eV). Harder searches on other potentials found a form over 0.05 eV lower, in the bulk or at the interface, in none of 20 random cases, and on the faces in 4 of 20. None of those tests had a compound wire or SiO2. Perfect IrAl is barely stable against vacancies, and in r²SCAN slightly unstable. ", "lab_check": "Too few measurements could be compared to pass or fail our segregation energies at interfaces. Against the only one, a loosely measured enthalpy at Al's interface with Al₂O₃, r²SCAN bound the guest too weakly, by 57% of the measured size.", "clean_interface": {"method": "r²SCAN", "surface_cells_of_wire_and_partner": [9, 16], "angle_between_their_shortest_lattice_vectors_deg": 5.9, "wire_strain_percent": 0, "partner_principal_strains_percent": [-0.4, -4.2], "wire_thickness_A": 13.0, "partner_thickness_A": 11.1, "wire_atoms_in_a_full_layer": 18, "wire_atoms_added_at_the_interface": 0, "wires_outer_layers": [{"atoms": 18, "spacing_from_the_partners_first_layer_A": 2.38}], "pairs_across_the_interface": {"Al-N": {"shortest_A": 3.87}, "Al-Ta": {"shortest_A": 2.74, "within_3.49_A": {"pairs_per_nm2": 24.5, "mean_A": 2.96}}, "Ir-N": {"shortest_A": 3.82}, "Ir-Ta": {"shortest_A": 2.73, "within_3.73_A": {"pairs_per_nm2": 27.2, "mean_A": 3.01}}}, "work_of_separation_J_m2": 4.76, "work_of_parting_one_layer_within_the_wire_J_m2": 3.9, "found_by": "learned potentials' searches over translations and the number of the wire's formula units, with the lowest forms relaxed in r²SCAN. The orientation and termination were chosen, and the interface was kept sharp."}, "in_the_perfect_crystal": [{"form": "in place of Al", "r²SCAN": {"site_without_the_guest": {"neighbours": "8 Ir at a mean 2.59 Å and 6 Al at a mean 2.99 Å", "Voronoi_volume_A3": 13.4}, "guest_off_that_site_A": 0.44, "guest_to_neighbours_A": {"Ir": [2.38, 2.38, 2.38, 2.39, 2.91, 2.92, 2.92, 2.92], "Al": [2.63, 3.05, 3.05, 3.05, 3.05]}, "guest_Voronoi_volume_A3": 13.6, "largest_move_of_the_host_A": 0.08, "guest_Bader_charge_e": -0.39}}], "at_the_interface": [{"form": "in place of Al, 0.5 Å from the plane (the roomiest site)", "such_places_per_nm2": 0.88, "r²SCAN": {"site_without_the_guest": {"neighbours": "6 Ir at a mean 2.62 Å, 3 Ta at a mean 2.97 Å and 4 Al at a mean 3.01 Å", "Voronoi_volume_A3": 14.8}, "guest_off_that_site_A": 0.83, "guest_to_neighbours_A": {"Ir": [2.28, 2.79], "Ta": [2.33, 2.39, 2.58], "Al": [2.83, 3.35, 3.46]}, "guest_Voronoi_volume_A3": 15.3, "largest_move_of_the_host_A": 0.16, "segregation_energy_eV": -2.17}}, {"form": "in place of Al, 0.6 Å from the plane", "such_places_per_nm2": 0.88, "r²SCAN": {"site_without_the_guest": {"neighbours": "6 Ir at a mean 2.59 Å, 3 Ta at a mean 2.99 Å and 4 Al at a mean 2.97 Å", "Voronoi_volume_A3": 14.3}, "guest_off_that_site_A": 0.96, "guest_to_neighbours_A": {"Ir": [2.25, 2.31], "Ta": [2.33, 2.46, 2.6], "Al": [2.97, 3.13, 3.23, 3.4]}, "guest_Voronoi_volume_A3": 14.9, "largest_move_of_the_host_A": 0.33, "guest_Bader_charge_e": -0.85, "segregation_energy_eV": -2.1}}, {"form": "in place of Al, 0.6 Å from the plane", "such_places_per_nm2": 0.88, "r²SCAN": {"site_without_the_guest": {"neighbours": "6 Ir at a mean 2.63 Å, 3 Ta at a mean 2.91 Å and 4 Al at a mean 3.00 Å", "Voronoi_volume_A3": 14.8}, "guest_off_that_site_A": 0.83, "guest_to_neighbours_A": {"Ir": [2.41, 2.42, 2.91], "Ta": [2.42, 2.48, 2.52], "Al": [2.58], "N": [3.26]}, "guest_Voronoi_volume_A3": 15.0, "largest_move_of_the_host_A": 0.14, "guest_Bader_charge_e": -0.97, "segregation_energy_eV": -2.03}}, {"form": "in place of Al, 0.5 Å from the plane", "such_places_per_nm2": 0.88, "r²SCAN": {"site_without_the_guest": {"neighbours": "6 Ir at a mean 2.62 Å, 3 Ta at a mean 2.90 Å and 4 Al at a mean 2.99 Å", "Voronoi_volume_A3": 14.6}, "guest_off_that_site_A": 0.8, "guest_to_neighbours_A": {"Ir": [2.34, 2.79], "Ta": [2.37, 2.43, 2.48], "Al": [2.67], "N": [3.19]}, "guest_Voronoi_volume_A3": 15.3, "largest_move_of_the_host_A": 0.18, "guest_Bader_charge_e": -0.96, "segregation_energy_eV": -2.0}}, {"form": "in place of Al, 1.2 Å from the plane", "such_places_per_nm2": 0.88, "r²SCAN": {"site_without_the_guest": {"neighbours": "6 Ir at a mean 2.59 Å, 3 Ta at a mean 2.96 Å and 4 Al at a mean 2.98 Å", "Voronoi_volume_A3": 14.3}, "guest_off_that_site_A": 0.56, "guest_to_neighbours_A": {"Ta": [2.38, 2.4], "Ir": [2.38, 2.42, 2.83, 2.92, 2.96], "Al": [2.85, 3.24, 3.28, 3.44]}, "guest_Voronoi_volume_A3": 14.6, "largest_move_of_the_host_A": 0.16, "guest_Bader_charge_e": -0.79, "segregation_energy_eV": -2.0}}, {"form": "in place of Al, 0.6 Å from the plane", "such_places_per_nm2": 0.88, "r²SCAN": {"site_without_the_guest": {"neighbours": "6 Ir at a mean 2.59 Å, 3 Ta at a mean 2.94 Å and 4 Al at a mean 2.97 Å", "Voronoi_volume_A3": 14.3}, "guest_off_that_site_A": 0.7, "guest_to_neighbours_A": {"Ir": [2.32, 2.38], "Ta": [2.38, 2.39, 2.66], "Al": [3.03, 3.11, 3.24, 3.64]}, "guest_Voronoi_volume_A3": 14.6, "largest_move_of_the_host_A": 0.14, "guest_Bader_charge_e": -0.83, "segregation_energy_eV": -1.99}}, {"form": "in place of Al, 3.3 Å from the plane (the tightest site)", "such_places_per_nm2": 0.88, "r²SCAN": {"site_without_the_guest": {"neighbours": "8 Ir at a mean 2.59 Å and 6 Al at a mean 2.99 Å", "Voronoi_volume_A3": 13.4}, "guest_off_that_site_A": 0.46, "guest_to_neighbours_A": {"Ir": [2.3, 2.32, 2.38, 2.41, 2.85], "Al": [2.66, 2.99, 3.05, 3.1, 3.12]}, "guest_Voronoi_volume_A3": 13.5, "largest_move_of_the_host_A": 0.16, "guest_Bader_charge_e": -0.34, "segregation_energy_eV": -0.16}}], "lowest_form": {"segregation_energy_eV": {"r²SCAN": -2.17, "PBEsol": -1.73, "RPBE": -1.77}, "agreement": "The methods agree on the sign. In r²SCAN, PBEsol and RPBE the interface binds the guest. They span 0.44 eV, or 20% of the largest."}, "cohesion": {"method": "The cell is parted between its two materials by 13 Å of vacuum, with a dipole correction, and relaxed. The change in the work of separation is the guest's energy on the faces less that in its lowest form at the interface (Rice and Wang's measure), so a positive one strengthens it and a negative one embrittles it. This is ideal brittle parting, with no plasticity, and it matters only as far as the guest gathers there. r²SCAN relaxed 6 of the potential's forms on the faces. The two materials stay joined at the cell's second interface.", "lab_check": "This sort missed its lab check, of the sign of a guest's effect on adhesion. With the guest in the lowest form that counted on either face, r²SCAN (in some cases r²SCAN+rVV10) had the right sign in 12 of 13 cases where it lowers a measured adhesion, and in 6 of 11 where it raises one (3 of 11 before we found values on oxides' faces unsound, and stopped counting them). With the guest kept on the wire's face those were 9 of 13 and 9 of 11. Most of the measurements are loose, and a bare face can be far more reactive than a real one.", "doubts": ["Some of these results are doubtful; see the notes after them."], "with_the_guest_on_the_face_of_the_wire": {"form": "in place of Al, 1.0 Å beyond the outermost plane of the face of IrAl", "r²SCAN": {"site_without_the_guest": {"neighbours": "6 Ir at a mean 2.65 Å and 4 Al at a mean 3.03 Å"}, "guest_off_that_site_A": 1.42, "guest_to_neighbours_A": {"Al": [2.34], "Ir": [2.39, 2.4]}, "largest_move_of_the_host_A": 0.18, "guest_Bader_charge_e": -0.74, "change_in_work_function_eV": -0.01, "segregation_energy_eV": -3.44}, "change_in_work_of_separation_eV_per_guest": {"r²SCAN": -1.28, "PBEsol": -0.91, "RPBE": -1.11}, "at_this_coverage": {"r²SCAN": {"J_m2": -0.18, "percent_of_the_clean_work": -3.8}}, "agreement": "The methods agree on the sign. In r²SCAN, PBEsol and RPBE it lowers the work of this parting, which isn't the easiest. They span 0.37 eV, or 29% of the largest."}, "with_the_guest_on_the_face_of_the_other_material": {"form": "1.8 Å beyond the outermost plane of the face of TaN, with one Al site left empty on the other face", "r²SCAN": {"site_without_the_guest": {"neighbours": "6 Ir at a mean 2.65 Å and 4 Al at a mean 3.03 Å"}, "guest_to_neighbours_A": {"Ta": [2.45, 2.47, 2.48], "N": [3.23]}, "largest_move_of_the_host_A": 0.07, "guest_Bader_charge_e": -1.03, "change_in_work_function_eV": -0.01, "segregation_energy_eV": -4.98}, "change_in_work_of_separation_eV_per_guest": {"r²SCAN": -2.81, "PBEsol": -2.29, "RPBE": -2.71}, "at_this_coverage": {"r²SCAN": {"J_m2": -0.39, "percent_of_the_clean_work": -8.3}}, "agreement": "The methods agree on the sign. In r²SCAN, PBEsol and RPBE it lowers the work of separation of the interface. They span 0.52 eV, or 19% of the largest."}, "notes_on_the_results": {"doubts": ["In r²SCAN, on the faces, the cell without the guest is magnetic, which may be an artefact.", "The clean IrAl parts more easily within itself, so this isn't where the joint would break, and its own atoms may also gain by staying on the other face."]}}, "structure": {"about": "The lowest form at the interface, relaxed in r²SCAN, in Å, from the guest outwards. The interface is normal to z.", "cell": [[8.981, 4.234, 0.0], [-8.981, 8.467, 0.0], [-0.547, 1.34, 24.128]], "atoms": "S 0.00 0.00 0.00; Ir -1.07 -1.83 -0.82; Ta 1.06 -1.07 1.78; Ta -0.04 1.70 1.68; Ta -1.75 -0.74 1.74; Ir 1.99 -1.80 -0.77; Al -2.72 0.39 -0.69; Ir -1.24 2.65 -0.64; Ir -1.16 0.35 -2.85; Ir 1.80 2.55 -0.58; N -0.28 0.00 3.18; Al 0.43 -1.72 -2.84; Ir 1.91 0.36 -2.86; Al 3.37 0.34 -0.73; Ta 2.73 1.42 1.73; Al 0.36 2.42 -2.70; Ta -2.85 1.93 1.69; Ta -0.75 -3.41 1.71; Al 0.50 -3.86 -0.72; N 2.52 -0.27 3.19; Al -2.64 -1.76 -2.78; N 1.42 2.40 3.18; N 0.81 -2.69 3.19; Ta 3.75 -1.33 1.67; N -1.38 2.65 3.16; N -3.06 0.27 3.20; N -1.99 -2.40 3.19; Al -2.61 2.47 -2.78; Ta 2.09 -3.67 1.69; Ir -4.17 -1.79 -0.62; Al -2.53 -3.89 -0.74; Al 0.36 4.65 -0.68; Ta 1.65 4.08 1.73; Al 3.41 -1.75 -2.84; Ta -1.19 4.33 1.70; Ta 1.02 -0.99 4.63; Ta -4.51 -0.43 1.74; Ta -0.09 1.67 4.62; Ir -4.15 2.57 -0.67; Al 0.39 0.36 -4.91; Ir -1.07 -3.89 -2.87; Al 3.34 2.46 -2.73; Ta -1.78 -0.72 4.63; Ir -4.14 0.36 -2.81; Al 3.44 -3.81 -0.71; Ir 1.91 -3.88 -2.90; Ir 4.97 -1.72 -0.72; Ir -1.10 -1.78 -4.95; Al -2.61 4.66 -0.69; Ta 2.71 1.40 4.63; Ir -1.10 4.62 -2.87; Al -2.60 0.35 -4.90; Ir 1.90 -1.78 -4.98; Ir -1.10 2.48 -4.93; N 3.62 -2.94 3.17; Ir 4.91 0.35 -2.85; N 4.21 2.13 3.19; Al -5.68 0.38 -0.66; Ta -0.67 -3.38 4.61; Ta -2.90 1.93 4.62; Ir 1.88 2.48 -4.92; Ta 5.48 1.13 1.71; N 0.29 5.02 3.19; Al 3.38 0.36 -4.92; N -4.20 2.89 3.15; N -0.88 -5.06 3.14; N -0.29 0.00 6.08; Ta 3.82 -1.25 4.61; N 5.30 -0.56 3.15; Ta 2.14 -3.64 4.61; Ta -5.68 2.16 1.68; Al 0.41 -3.88 -4.97; Ta 1.59 4.05 4.63; Ta -1.22 4.31 4.61; Ta 4.93 -3.90 1.70; Ta -4.58 -0.45 4.64; N 2.52 -0.27 6.07; Al 0.41 -5.98 -2.84; Ir -4.10 -1.76 -4.92; N -2.54 5.28 3.17; N 0.83 -2.66 6.07; N 1.40 2.37 6.08; N -5.87 0.53 3.20; Al -5.59 2.48 -2.81; Al 0.39 4.59 -4.94; N -1.41 2.64 6.08; Al -2.59 -3.88 -4.95; N -1.97 -2.39 6.07; N -3.09 0.26 6.09; Ir 4.90 -3.86 -2.88; Ir -4.09 2.47 -4.94; Ta 6.56 -1.59 1.66; Ir -1.09 0.35 -7.02; Al 3.40 -3.88 -4.98; Ir 4.89 -1.76 -4.98; Al 6.41 -1.75 -2.85; Al -2.59 4.59 -4.96; Ta 5.51 1.13 4.62; Al 0.39 -1.77 -7.06; Ir 1.90 0.34 -7.03; Al 0.41 2.47 -7.03; Al -5.60 0.35 -4.92; Ir -7.08 2.54 -0.69; Ta -4.03 4.57 4.60; N 3.64 -2.92 6.06; Ta 1.03 -0.98 7.52; Ta -5.71 2.19 4.61; Ir -7.11 0.37 -2.84; N 4.20 2.11 6.08; Al -2.60 -1.77 -7.03; Ta -0.10 1.66 7.54; Ta -1.78 -0.71 7.54; N 0.27 5.02 6.08; Al -2.59 2.47 -7.04; N -0.85 -5.04 6.06; N -4.22 2.90 6.08; Al 3.39 -1.77 -7.08; N 5.33 -0.54 6.06; Ta 2.71 1.40 7.54; Ir -4.09 0.35 -7.02; Ir 7.94 -1.71 -0.70; Ir -1.10 -3.89 -7.08; Al 3.39 2.47 -7.02; Ta 6.63 -1.52 4.60; Ta -0.66 -3.36 7.52; Ir 1.89 -3.89 -7.09; Ta -2.92 1.93 7.54; N -7.03 3.14 3.15; N -2.54 5.28 6.06; N -5.90 0.52 6.09; Ir -1.10 4.59 -7.07; Ta 3.84 -1.24 7.51; Ir 4.89 0.34 -7.05; Ta 2.15 -3.63 7.52; Ta 1.57 4.04 7.54; Ta -1.23 4.30 7.53; Ta -4.59 -0.45 7.54; N -0.27 0.00 8.96; Ir -7.08 2.47 -4.97; Ta -8.54 2.40 1.67; Al 0.42 0.35 -9.16; Al 0.39 -6.00 -7.09; N 2.55 -0.26 8.94; Al -5.59 2.47 -7.07; Ir -1.10 -1.76 -9.14; N 0.85 -2.62 8.96; Ta 5.52 1.14 7.53; N 1.39 2.36 9.00; Ir 4.89 -3.89 -7.09; N -1.95 -2.37 8.98; N -1.44 2.62 9.00; Ir 7.89 -1.75 -4.98; N -3.10 0.26 8.98; Al -2.57 0.35 -9.14; Ir -1.07 2.45 -9.12; Ir 1.88 -1.76 -9.17; Ir 1.92 2.46 -9.10; Ta -4.03 4.57 7.52; Al 6.38 -1.77 -7.09; Ta -5.72 2.19 7.54; Al 3.40 0.35 -9.18; N -7.03 3.16 6.07; Ta -8.52 2.45 4.61; Ir -7.09 0.36 -7.05; Al 0.38 -3.90 -9.23; N 3.65 -2.89 8.95; Ir -4.08 -1.76 -9.11; Ta 6.64 -1.51 7.51; N 4.22 2.11 8.99; N 0.24 5.00 8.97; Al 0.41 4.58 -9.20; N -0.84 -5.02 8.95; Ir -4.08 2.45 -9.15; Al -2.61 -3.89 -9.21; N -4.25 2.89 9.00; N 5.35 -0.51 8.94; Ta 1.10 -0.95 10.41; Ir 4.87 -1.78 -9.19; Al 3.37 -3.90 -9.26; Ta -0.12 1.61 10.48; Ta -1.75 -0.69 10.44; N -2.55 5.29 8.96; Al -5.57 0.35 -9.16; N -5.93 0.51 8.98; Ta 2.74 1.37 10.47; Ta -0.60 -3.34 10.43; Ta -2.98 1.85 10.49; Ir 1.89 -6.01 -9.18; Ta 3.91 -1.22 10.39; Ta 2.17 -3.61 10.43; Ta 1.52 4.01 10.45; Ir -1.04 0.37 -11.29; Ta -1.29 4.27 10.44; Ta -4.61 -0.46 10.45; Al 0.36 -1.75 -11.31; Ir 1.91 0.39 -11.30; Al 0.49 2.47 -11.27; Ta -8.52 2.46 7.52; Al -2.60 -1.75 -11.30; Al -2.51 2.43 -11.26; N -7.04 3.17 8.97; Al 6.37 -3.90 -9.25; Ta 5.57 1.14 10.45; Al 3.33 -1.75 -11.33; Ir -4.01 0.34 -11.25; Ir -1.17 -3.85 -11.34; Al 3.44 2.49 -11.29; Ta -4.07 4.57 10.43; Ir 1.80 -3.87 -11.37; Ta -5.80 2.12 10.47; Ir -1.08 4.53 -11.30; Ir 7.86 -1.78 -9.19; Ir 4.86 0.41 -11.32; Ta 6.69 -1.51 10.41; Al -5.56 2.41 -11.30; Al 0.38 -6.03 -11.32; Ir 4.82 -3.92 -11.38; Al 6.32 -1.77 -11.33; Ir -7.01 0.31 -11.24; Ta -8.55 2.41 10.44"}, "run_times": ["relaxations with the learned potential PET-MAD, which propose the guest's sites, 3 runs (128 to 220 atoms): 57 to 527 s each on 16 vCPUs (AMD EPYC, Intel Xeon).", "r²SCAN relaxation, 3 runs (128 atoms): 80 to 261 s each on 8 vCPUs (AMD EPYC, Intel Xeon).", "r²SCAN single point, with a search for lower electronic states, in the DFT code, 2 runs (128 to 220 atoms): 34 to 899 s each on one H200.", "r²SCAN single point, with a search for lower electronic states, in the DFT code, 2 runs (128 atoms): 322 to 476 s each on 16 vCPUs (AMD EPYC).", "PBEsol stresses of the perfect crystal, for its lattice, in the DFT code (2 atoms): 8 s on 16 vCPUs (AMD EPYC).", "PBEsol single point, with a search for lower electronic states, in the DFT code, 2 runs (128 atoms): 142 to 153 s each on 16 vCPUs (AMD EPYC, Intel Xeon).", "RPBE stresses of the perfect crystal, for its lattice, in the DFT code (2 atoms): 8 s on 16 vCPUs (AMD EPYC).", "RPBE single point, with a search for lower electronic states, in the DFT code, 2 runs (128 atoms): 140 to 145 s each on 16 vCPUs (Intel Xeon).", "r²SCAN relaxation, 2 runs (220 atoms): 25 s each on one H200.", "r²SCAN relaxation, 10 runs (220 atoms): 627 to 2,777 s each on 16 vCPUs (AMD EPYC, Intel Xeon).", "r²SCAN relaxation, 9 runs (220 to 432 atoms): 19 to 50 s each on one H100.", "r²SCAN single point, with a search for lower electronic states, in the DFT code (220 atoms): 1,474 s on 32 vCPUs (AMD EPYC).", "r²SCAN single point, with a search for lower electronic states, in the DFT code, 12 runs (128 to 432 atoms): 61 to 902 s each on one H100.", "PBEsol single point, with a search for lower electronic states, in the DFT code, 3 runs (220 atoms): 38 to 73 s each on one H100.", "PBEsol single point, with a search for lower electronic states, in the DFT code, 2 runs (220 atoms): 41 to 67 s each on one H200.", "RPBE single point, with a search for lower electronic states, in the DFT code, 3 runs (220 atoms): 43 to 87 s each on one H100.", "RPBE single point, with a search for lower electronic states, in the DFT code, 2 runs (220 atoms): 46 to 72 s each on one H200."]}